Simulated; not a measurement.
{"formula": "Ag2MnGeS4", "space_group": "I-4", "property": "surface energy and band edges", "of": {"face": "(1 2 3)", "terminations": ["Mn, with GeS at 0.50 Å beneath it as cut", "S, with Ag at 0.24 Å beneath it as cut"]}, "method": {"name": "r²SCAN on a slab", "program": "dft"}, "notes": ["The cut breaks 5.9 Ag–S (2.54 to 2.58 Å), 2.4 Mn–S (2.41 Å) and 1.2 Ge–S (2.23 Å) bonds per nm², for the two new faces together.", "The slab's two sides differ, so its energy and stress are their means, and any pair of numbers is in the order of the terminations.", "The slab is bare and stoichiometric. A learned potential (PET-OMat) chose its cut.", "The remaining notes are on the crystal's structure and ground state.", "r²SCAN can choose the wrong magnetic order, or give one to a crystal that really has none."], "caution": "Some of these results are doubtful; see the notes after them.", "structure": {"cell": {"a": 5.735, "c": 10.742}, "sites": [["Ag", "2a", 0, 0, 0], ["Ag", "2c", 0, 0.5, 0.25], ["Mn", "2b", 0, 0, 0.5], ["Ge", "2d", 0, 0.5, 0.75], ["S", "8g", 0.2147, 0.2654, 0.6301]], "relaxed_in": "r²SCAN", "starting_structure": "a calculated one, made by putting other elements into a structure from the Materials Project or the Crystallography Open Database and relaxing it with the learned potential PET-OMat", "slab": {"atoms": 128, "thickness_A": 16.7, "surface_cell": {"a": 12.82, "b": 13.46, "gamma": 101.0}}}, "values": {"mean_surface_energy_J_per_m2": null, "ionisation_energy_eV": null, "electron_affinity_eV": null}, "ground_state": {"method": "r²SCAN", "program": "dft", "energy_above_hull_meV_per_atom": 0, "magnetic_order": "antiferromagnetic"}, "notes_on_the_results": {"notes": ["As cut, the slab has an electric field inside, from a polar cut or from charge that passes between its sides, and it wasn't relaxed. Another termination of this face needn't have one. Such a field tilts a slab's levels, and makes its energy depend on its thickness. So its figures are unreliable, and none is given as a value.", "The remaining notes are on the crystal's structure and ground state.", "Without a U, the gap in r²SCAN of a compound with moments on an open d shell can be several times too narrow."], "on_the_method": {"known_error": "None applies, since it gives no value."}}, "run_times": {"this_property": ["The learned potential PET-OMat, first guess at the structure, which DFT may not use (16 atoms): 9 s on 4 vCPUs (AMD EPYC).", "The learned potential PET-OMat, screening and relaxations of candidate slabs, 6 runs: from 61 s (at most 96 atoms, 1 face) to 8.6 min (at most 96 atoms, 13 faces) on 16 vCPUs, summing to 16 min.", "r²SCAN single point, 21 runs (spin-polarised): from 34 s (32 atoms, 16 k-points, cell with vacuum) to 31 min (96 atoms, 35 k-points, cell with vacuum) on 16 vCPUs, summing to 2.0 h.", "r²SCAN single point, 6 runs (16 atoms, spin-polarised): from 21 s (36 k-points) to 55 s (108 k-points) on 4 vCPUs, summing to 3.6 min.", "r²SCAN single point (48 atoms, 12 k-points, spin-polarised, cell with vacuum): 5 s on one H100 GPU.", "r²SCAN single point, 2 runs (128 atoms, 25 k-points, spin-polarised, cell with vacuum): 20 to 22 min each on 32 vCPUs (Intel Xeon).", "r²SCAN relaxation in a fixed cell, 4 runs (spin-polarised, cell with vacuum): from 60 s (48 atoms, 4 k-points, 9 steps) to 5.3 min (80 atoms, 9 k-points, 6 steps) on 16 vCPUs, summing to 10 min.", "r²SCAN single point with band energies, 2 runs (80 atoms, bands at 17 k-points, spin-polarised, cell with vacuum): 5.6 min (6 k-points) and 7.9 min (12 k-points) on 16 vCPUs (AMD EPYC).", "r²SCAN single point with band energies (16 atoms, 18 k-points, bands at 1 k-point, spin-polarised): 18 s on 4 vCPUs (AMD EPYC).", "HSE06 single point with band energies (16 atoms, 18 k-points, bands at 4 k-points, spin-polarised): 68 s on 16 vCPUs (Intel Xeon).", "HSE06 single point, 2 runs (48 atoms, 4 k-points, spin-polarised, cell with vacuum): 3.5 to 7.8 min each on 16 vCPUs.", "Together these used 69 vCPU-hours and 5 s of an H100.", "These runs were for 9 cuts of its faces together."]}}